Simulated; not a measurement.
{"material": "amorphous SiO₂/largely crystalline HfO₂ with an oxide layer of 75% Tl and 25% Ti", "family": "dipole layers between amorphous silica and largely crystalline hafnia", "design": {"dopant": "Tl", "codopant": "Ti", "share": 25}, "added_cations_1e14_per_cm2": {"Ti": 1.81, "Tl": 5.44}, "method": "Learned potentials made this structure. NEP89 quenched the two films, and PET-MAD relaxed them, and then, with every mass set to 25 u, melted the middle of the stack at 5000 K, held it at 3200 K for 4.5 ps, cooled it to 1400 K in 9 ps and then to 100 K, and relaxed it. r²SCAN at 500 eV (PAW, Γ point, dipole correction) then relaxed it for up to 12 steps, towards 0.12 eV/Å. Atoms tagged 0 stayed where the potentials put them, and those tagged 2 moved as one body. The undoped stacks' and crystalline oxides' values were calculated beforehand in the DFT code, with the same PAW files. A threshold shift is the vacuum step of a blank, which is the same stack with a layer of HfO₂, less this stack's.", "check_against_measurements": "This method missed its check: for six elements, differences between mean shifts were 0.32 V off, where 0.25 was allowed and predicting no change gives 0.44. That supports a large change's direction, and not its size. The other quantities are unchecked. Measured with Ti alone, in other stacks: about +0.25 V for 1 nm of its oxide (Maeng et al., Applied Physics Letters 96, 082905, 2010). No measured shift was compared for Tl.", "limits": "There is no silicon channel, gate metal or fixed charge, and the layer was put at the interface by hand. The potentials have no explicit long-range electrostatics. PET-MAD's energies favour large dipoles more than r²SCAN's do, so it probably exaggerates differences between layers. The slab's free faces can set its gap. The melt's height is fixed by an assumed volume for each oxide, which the added thickness mostly repeats.", "note": "This is one small glass. Its step scatters from glass to glass by 0.6 to 1.2 V, depending on the layer, so only the mean of many is a prediction. A state's shares are as the DFT code divides it among the atoms, and another division would give other shares.", "zero_of_the_shifts": "The blank only adds HfO₂ to HfO₂, which should shift nothing, yet its vacuum step lies 0.26 ± 0.05 V from that of the stack with no layer, for an unknown cause. So the zero of these shifts is unsure by about that much, and those from the blank were mostly more negative than the measured ones.", "threshold_shift_of_all_cells_V": {"mean": -0.962, "standard_error": 0.072, "cells": 125, "mean_from_the_stack_with_no_layer": -0.69}, "r2SCAN": {"vacuum_step_hafnia_less_silica_eV": -0.388, "slab_gap_eV": 2.927, "highest_filled_state_shares": {"Si": 0.0, "O": 0.53, "Hf": 0.05, "Tl": 0.42, "Ti": 0.0}, "lowest_empty_state_shares": {"Si": 0.0, "O": 0.21, "Hf": 0.04, "Tl": 0.01, "Ti": 0.74}, "threshold_shift_V": -1.545, "largest_force_left_eV_per_angstrom": 0.591, "dopants": {"Ti": {"effective_coordination_number": 3.89, "oxygen_bond_angstrom": 1.84, "share_of_its_oxygens_on_Si": 0.33, "share_of_its_oxygens_on_Hf": 0.67}, "Tl": {"effective_coordination_number": 4.64, "oxygen_bond_angstrom": 2.749, "share_of_its_oxygens_on_Si": 0.62, "share_of_its_oxygens_on_Hf": 0.45}}, "Si_O_Si_bridges": 42, "oxygens_on_one_Si": 12, "O_O_bonds": 0}, "structure_from_the_learned_potentials": {"cell_angstrom": [10.5, 10.5, 29.0], "elements": "Si O O O O Si Si O O O Si O Si O O Si Si O Si Si O O O O O O O Si O O Si O O O O O O O Si O Si Si O O Si O Si O O O O Si O O O O Si O O O Si O O Si O O Si O O Si Si Si O Hf Hf O O O O O O O O Hf O Hf O O O O O Hf O Hf O Hf O O O O O Hf Hf O O Hf Hf O O O O O Hf Hf O O O O Hf Hf O O O O Hf Hf O O O O Hf Hf O O Hf Hf O Hf Hf O O O Hf O O Tl Tl Tl O Tl O Ti O O O Ti Tl O Tl", "tags": "000001011011011100101010101100101100001101100101011011011110000110100100221222121111112221212121122121112212111222111122122112111222222112212211111111111111111", "positions_angstrom": [[2.89, 8.423, 5.89], [7.888, 6.806, 6.238], [8.286, 2.009, 7.216], [9.665, 8.575, 5.742], [4.387, 8.602, 5.314], [6.957, 0.963, 13.835], [6.776, 9.222, 8.771], [4.291, 3.538, 9.878], [2.413, 1.447, 13.27], [8.072, 8.752, 7.907], [1.18, 5.177, 13.552], [0.084, 6.152, 10.325], [1.938, 3.24, 6.957], [7.275, 10.408, 9.743], [7.555, 2.452, 13.932], [9.354, 5.19, 9.961], [1.843, 8.073, 8.431], [3.144, 2.26, 6.477], [8.034, 6.541, 12.453], [1.388, 6.0, 6.432], [5.996, 1.875, 10.679], [4.971, 0.527, 5.724], [1.492, 6.459, 12.479], [1.742, 9.541, 5.532], [9.863, 3.618, 9.946], [8.966, 5.626, 8.426], [8.25, 5.476, 11.147], [6.642, 10.09, 16.442], [0.643, 9.047, 7.89], [0.4, 2.81, 6.652], [0.228, 2.233, 10.114], [2.182, 4.626, 6.194], [4.234, 7.338, 11.617], [5.342, 1.047, 13.717], [7.006, 9.18, 5.479], [5.868, 2.868, 6.169], [1.496, 6.551, 7.963], [10.315, 5.756, 6.134], [1.572, 6.453, 10.851], [6.772, 7.508, 12.088], [8.16, 8.385, 6.313], [6.475, 0.377, 11.103], [5.352, 9.735, 11.383], [10.125, 0.452, 6.262], [8.85, 5.644, 6.803], [1.85, 2.466, 10.551], [0.329, 9.528, 6.352], [1.935, 7.887, 10.059], [4.987, 1.571, 8.228], [7.477, 0.4, 12.361], [1.481, 3.818, 12.681], [9.874, 1.693, 7.234], [10.487, 1.606, 11.619], [6.163, 8.008, 9.658], [2.157, 7.042, 5.454], [7.331, 10.344, 14.967], [5.559, 8.084, 11.181], [2.54, 5.218, 10.458], [9.288, 7.486, 12.67], [5.635, 9.435, 7.644], [4.702, 1.822, 6.636], [6.578, 3.609, 8.53], [3.113, 8.473, 7.507], [1.044, 2.223, 12.845], [10.209, 4.981, 14.164], [1.97, 3.516, 8.542], [2.699, 3.717, 9.936], [10.328, 1.296, 8.718], [8.047, 4.34, 6.338], [5.515, 2.639, 9.335], [7.188, 3.207, 7.06], [5.518, 9.542, 6.031], [3.342, 2.2, 21.858], [10.341, 0.729, 23.251], [1.558, 7.644, 18.429], [6.837, 2.199, 21.863], [5.087, 4.687, 23.628], [5.092, 7.128, 23.679], [5.26, 8.747, 19.73], [5.093, 9.936, 23.624], [2.993, 1.152, 18.625], [8.209, 1.325, 19.308], [8.423, 8.723, 19.967], [3.553, 10.038, 19.563], [0.08, 8.711, 17.604], [0.002, 4.727, 19.535], [10.338, 4.727, 21.671], [10.336, 7.451, 21.866], [10.347, 9.978, 21.667], [6.443, 3.519, 18.069], [1.594, 9.933, 23.622], [3.691, 5.05, 16.019], [3.339, 4.728, 21.672], [3.258, 4.643, 19.545], [10.34, 2.202, 21.865], [6.527, 4.921, 19.494], [10.088, 6.429, 18.573], [3.34, 7.448, 21.868], [8.588, 4.687, 23.626], [4.767, 6.034, 19.354], [6.844, 7.446, 21.86], [9.086, 3.291, 14.828], [4.908, 7.518, 17.879], [3.062, 6.527, 17.288], [1.594, 1.875, 23.674], [3.342, 0.729, 23.249], [4.682, 2.04, 17.946], [8.586, 7.131, 23.686], [3.699, 1.505, 16.09], [1.765, 5.994, 19.62], [8.475, 4.122, 19.845], [3.346, 9.973, 21.667], [6.84, 5.981, 23.255], [8.588, 3.317, 22.153], [4.958, 3.534, 20.058], [6.162, 1.044, 16.968], [9.029, 1.97, 16.286], [7.042, 6.577, 18.304], [6.839, 0.731, 23.254], [8.589, 8.567, 22.151], [5.29, 0.781, 19.497], [1.587, 4.683, 23.627], [8.594, 9.94, 23.619], [1.618, 3.487, 20.08], [8.38, 2.798, 17.953], [1.589, 8.564, 22.15], [5.575, 8.88, 16.487], [8.372, 7.358, 16.073], [3.278, 8.81, 18.004], [5.088, 1.88, 23.681], [5.089, 3.319, 22.153], [5.093, 8.565, 22.152], [1.584, 7.126, 23.68], [6.84, 9.977, 21.67], [10.335, 5.979, 23.256], [7.043, 10.267, 19.572], [8.148, 4.493, 16.256], [1.59, 3.317, 22.151], [3.337, 5.979, 23.258], [0.072, 2.139, 14.12], [8.588, 1.88, 23.68], [6.841, 4.724, 21.672], [8.768, 7.85, 18.114], [2.24, 5.516, 14.728], [7.5, 5.743, 13.812], [10.339, 8.103, 14.727], [9.73, 9.232, 11.042], [5.196, 4.835, 12.396], [7.672, 9.619, 17.65], [3.355, 8.497, 13.549], [3.586, 3.845, 17.635], [7.319, 5.981, 15.693], [4.265, 3.675, 14.589], [1.778, 8.828, 20.034], [10.26, 3.476, 18.076], [3.88, 1.911, 14.408], [0.238, 0.662, 19.472], [5.432, 6.08, 16.117], [0.962, 0.72, 16.3]]}, "structure_after_r2SCAN": {"cell_angstrom": [10.5, 10.5, 29.0], "elements": "Si O O O O Si Si O O O Si O Si O O Si Si O Si Si O O O O O O O Si O O Si O O O O O O O Si O Si Si O O Si O Si O O O O Si O O O O Si O O O Si O O Si O O Si O O Si Si Si O Hf Hf O O O O O O O O Hf O Hf O O O O O Hf O Hf O Hf O O O O O Hf Hf O O Hf Hf O O O O O Hf Hf O O O O Hf Hf O O O O Hf Hf O O O O Hf Hf O O Hf Hf O Hf Hf O O O Hf O O Tl Tl Tl O Tl O Ti O O O Ti Tl O Tl", "tags": "000001011011011100101010101100101100001101100101011011011110000110100100221222121111112221212121122121112212111222111122122112111222222112212211111111111111111", "positions_angstrom": [[2.89, 8.423, 5.89], [7.888, 6.806, 6.238], [8.286, 2.009, 7.216], [9.665, 8.575, 5.742], [4.387, 8.602, 5.314], [6.692, 1.309, 13.635], [6.776, 9.222, 8.771], [4.263, 3.543, 9.848], [2.081, 1.572, 13.394], [8.072, 8.752, 7.907], [0.993, 5.356, 13.469], [0.118, 6.184, 10.294], [1.938, 3.24, 6.957], [7.278, 10.43, 9.717], [7.196, 2.834, 13.631], [9.37, 5.232, 9.967], [1.843, 8.073, 8.431], [3.144, 2.26, 6.477], [8.083, 6.603, 12.517], [1.388, 6.0, 6.432], [5.983, 1.903, 10.64], [4.971, 0.527, 5.724], [1.5, 6.582, 12.432], [1.742, 9.541, 5.532], [9.855, 3.656, 9.91], [8.966, 5.626, 8.426], [8.301, 5.552, 11.171], [6.384, 10.277, 16.3], [0.643, 9.047, 7.89], [0.4, 2.81, 6.652], [0.199, 2.266, 10.098], [2.182, 4.626, 6.194], [4.25, 7.378, 11.631], [5.091, 1.328, 13.379], [7.006, 9.18, 5.479], [5.868, 2.868, 6.169], [1.496, 6.551, 7.963], [10.315, 5.756, 6.134], [1.602, 6.491, 10.82], [6.806, 7.57, 12.118], [8.16, 8.385, 6.313], [6.466, 0.414, 11.057], [5.365, 9.761, 11.351], [10.125, 0.452, 6.262], [8.85, 5.644, 6.803], [1.81, 2.506, 10.569], [0.329, 9.528, 6.352], [1.975, 7.923, 10.044], [4.987, 1.571, 8.228], [7.414, 0.553, 12.349], [1.355, 3.968, 12.647], [9.874, 1.693, 7.234], [10.379, 1.688, 11.596], [6.187, 8.015, 9.672], [2.157, 7.042, 5.454], [6.97, 10.801, 14.88], [5.588, 8.109, 11.2], [2.559, 5.249, 10.444], [9.284, 7.617, 12.733], [5.635, 9.435, 7.644], [4.702, 1.822, 6.636], [6.578, 3.609, 8.53], [3.113, 8.473, 7.507], [0.79, 2.413, 12.862], [9.956, 5.201, 13.84], [1.97, 3.516, 8.542], [2.676, 3.739, 9.942], [10.328, 1.296, 8.718], [8.047, 4.34, 6.338], [5.493, 2.661, 9.316], [7.188, 3.207, 7.06], [5.518, 9.542, 6.031], [3.115, 2.507, 21.542], [10.114, 1.036, 22.935], [1.311, 7.9, 18.161], [6.61, 2.506, 21.546], [4.859, 4.994, 23.311], [4.865, 7.435, 23.362], [5.063, 9.057, 19.284], [4.866, 10.243, 23.308], [2.758, 1.39, 18.358], [7.966, 1.612, 19.075], [8.175, 9.024, 19.652], [3.308, 10.279, 19.264], [-0.13, 8.99, 17.293], [-0.194, 4.997, 19.244], [10.111, 5.034, 21.354], [10.109, 7.758, 21.549], [10.12, 10.285, 21.35], [6.241, 3.751, 17.784], [1.367, 10.24, 23.306], [3.476, 5.198, 15.843], [3.112, 5.035, 21.356], [3.01, 5.141, 19.219], [10.112, 2.509, 21.548], [6.336, 5.162, 19.201], [9.921, 6.654, 18.183], [3.113, 7.755, 21.552], [8.36, 4.994, 23.31], [4.684, 6.382, 19.191], [6.617, 7.754, 21.543], [8.696, 3.733, 14.562], [4.656, 7.753, 17.619], [2.856, 6.564, 17.338], [1.367, 2.182, 23.358], [3.115, 1.036, 22.933], [4.501, 2.368, 18.031], [8.358, 7.438, 23.369], [3.814, 1.841, 15.948], [1.455, 6.388, 19.53], [8.283, 4.438, 19.542], [3.119, 10.28, 21.351], [6.613, 6.288, 22.938], [8.361, 3.624, 21.837], [4.699, 3.845, 19.714], [5.846, 0.946, 17.321], [8.553, 2.303, 15.968], [6.886, 6.742, 17.855], [6.612, 1.038, 22.937], [8.362, 8.874, 21.834], [4.956, 1.118, 19.624], [1.36, 4.99, 23.31], [8.366, 10.247, 23.302], [1.458, 3.847, 19.75], [8.218, 3.076, 17.7], [1.362, 8.871, 21.834], [5.396, 9.024, 16.174], [8.187, 7.686, 15.797], [3.03, 9.014, 17.656], [4.86, 2.187, 23.364], [4.862, 3.626, 21.836], [4.866, 8.872, 21.835], [1.356, 7.432, 23.364], [6.613, 10.284, 21.353], [10.108, 6.286, 22.94], [6.726, 10.6, 19.201], [8.057, 4.836, 16.218], [1.363, 3.624, 21.834], [3.11, 6.286, 22.942], [-0.316, 2.48, 14.012], [8.36, 2.187, 23.364], [6.614, 5.032, 21.355], [8.599, 8.121, 17.856], [1.874, 5.678, 14.79], [7.451, 5.744, 13.81], [9.558, 9.422, 14.588], [9.792, 9.228, 11.03], [5.34, 4.83, 12.297], [7.573, 9.831, 17.327], [3.213, 8.58, 13.431], [3.332, 4.042, 17.457], [7.117, 6.287, 15.741], [3.987, 3.954, 14.318], [1.535, 9.143, 19.709], [10.121, 3.67, 17.809], [3.688, 2.153, 14.251], [-0.086, 0.848, 19.201], [5.138, 6.317, 15.904], [0.949, 1.554, 16.338]]}, "run_times": ["melt and quench of 2 cells with the learned potential PET-MAD, 64 runs (159 atoms): 1,997 to 5,311 s each on 4 vCPUs (AMD EPYC, Intel Xeon).", "r²SCAN relaxation, 125 runs (159 atoms): 112 to 1,273 s each on 16 vCPUs (AMD EPYC, Intel Xeon).", "HSE06 single point, 4 runs (159 atoms): 459 to 720 s each on 16 vCPUs (AMD EPYC)."]}